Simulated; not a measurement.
{"formula": "CuInAl4S8", "space_group": "R3m", "property": "effective masses", "method": {"name": "r²SCAN without spin–orbit coupling or phonons, as the bare bands' conductivity masses, averaged over each edge's carriers at 300 K", "program": "The DFT code and BoltzTraP2 26.3.1", "known_error": "In our tests against HSE06 with spin–orbit coupling, r²SCAN's mean masses were 8% off for the electrons of 12 semiconductors and 13% off for the holes of nine, which were mostly too light."}, "notes": ["A carrier's mass is the harmonic mean over directions.", "The distance to the next band is the least at one k-point, among the states within 0.1 eV of the edge.", "Coordinates of k are in the reciprocal axes of the conventional cell.", "The remaining notes are on the crystal's structure and ground state.", "r²SCAN puts Cu's and Ag's filled d levels too high, so such a compound's gap is typically 0.6 to 1.1 eV too narrow, and can close."], "caution": "Some of these results are doubtful; see the notes after them.", "values": {"electron_mass_mₑ": 0.48, "electron_masses_by_direction_mₑ": {"in the ab plane": 0.56, "along c": 0.38}, "electron_density_of_states_mass_mₑ": 0.48, "effective_density_of_conduction_states_at_300_K_per_cm3": 8.4e+18, "conduction_bottom_at": "Γ", "distance_to_the_next_conduction_band_eV": 0.33, "hole_mass_mₑ": 2.2, "hole_masses_by_direction_mₑ": {"in the ab plane": 1.9, "along c": 3.5}, "hole_density_of_states_mass_mₑ": 8.2, "effective_density_of_valence_states_at_300_K_per_cm3": 5.9e+20, "valence_top_at": "near k = (0.17, 0, 0.67)", "distance_to_the_next_valence_band_eV": 0.0}, "structure": {"cell": {"a": 7.128, "c": 17.661}, "sites": [["Cu", "3a", 0, 0, 0], ["In", "3a", 0, 0, 0.3699], ["Al", "3a", 0, 0, 0.7504], ["Al", "9b", 0.1571, 0.8429, 0.21], ["S", "3a", 0, 0, 0.1311], ["S", "3a", 0, 0, 0.6179], ["S", "9b", 0.1605, 0.8395, 0.4658], ["S", "9b", 0.1705, 0.8295, 0.9499]], "relaxed_in": "r²SCAN", "starting_structure": "a calculated one from the Materials Project"}, "ground_state": {"method": "r²SCAN", "program": "dft", "energy_above_hull_meV_per_atom": 29, "magnetic_order": "none"}, "notes_on_the_results": {"notes": ["HSE06 puts the valence top at Γ, so the holes' masses may differ from these."]}, "run_times": {"this_property": ["r²SCAN single point with band energies, 2 runs (14 atoms, 50 k-points): 11 s (bands at 1 k-point) and 20 s (bands at 32 k-points) on 4 vCPUs (AMD EPYC).", "r²SCAN single point with band energies, 5 runs (14 atoms, 50 k-points): from 19 s to 25 s (both of those: bands at 320 k-points) on 16 vCPUs (AMD EPYC), summing to 1.8 min.", "BoltzTraP2, band interpolation and Boltzmann transport (14 atoms, 7 bands, 641 irreducible k-points): 19 s on 4 vCPUs (AMD EPYC).", "Together these used 32 vCPU-minutes."]}}